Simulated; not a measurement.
{"formula": "BaCaZr2O6", "space_group": "Cmmm", "property": "Bader charges", "method": {"name": "r²SCAN, with Bader's analysis of the density", "program": "our DFT code", "known_error": "In our tests on over 100 crystals, our DFT code's and VASP's mean charges of an element differed by 0.01 e in the median, and by about 0.3 e at most, in perchlorates, where our DFT code's match a calculation with all the electrons."}, "notes": ["A Bader charge is not an oxidation state: in a salt it's usually smaller, and in an alloy it also counts how the atoms share the space.", "Our own script averages the atoms' charges, and gives any maximum of the density on a bond between two like atoms of a non-metal or metalloid to those atoms.", "The remaining notes are on the crystal's structure and ground state.", "The gap in r²SCAN is typically 20 to 30% too narrow, by our tests."], "caution": "The crystal's structure or ground state is in some doubt; see the notes after the results.", "values": {"mean_charges_e": {"Ba": 1.56, "Ca": 1.66, "Zr": 2.65, "O": -1.42}, "mean_basin_volumes_Å3": {"Ba": 21.6, "Ca": 13.6, "Zr": 9.8, "O": 14.4}}, "structure": {"cell": {"a": 8.157, "b": 8.289, "c": 4.185}, "sites": [["Ba", "2a", 0, 0, 0], ["Ca", "2b", 0.5, 0, 0], ["Zr", "4f", 0.25, 0.25, 0.5], ["O", "4e", 0.25, 0.25, 0], ["O", "4h", 0.3061, 0, 0.5], ["O", "4j", 0, 0.2041, 0.5]], "relaxed_in": "r²SCAN", "starting_structure": "a calculated one from the Materials Project"}, "ground_state": {"method": "r²SCAN", "program": "our DFT code", "energy_above_hull_meV_per_atom": 80, "magnetic_order": "none"}, "notes_on_the_results": {"notes": ["The remaining notes are on the crystal's structure and ground state.", "Another structure of this formula, one from the Materials Project in space group Imm2, lies 35 meV per atom below the crystal."]}, "run_times": {"this_property": ["Our DFT code, r²SCAN single point with Bader charges (10 atoms, 300 k-points): 24 s on 4 vCPUs (Intel Xeon)."]}}